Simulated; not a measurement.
{"material": "amorphous Si₁O₀.₈N₀.₈ on 3C-SiC", "family": "amorphous insulators on silicon, germanium and other cubic channels", "design": {"channel": "3C-SiC", "host": "Si", "guest": null, "share": 0.2, "nitrogen": 0.5}, "what": "one periodic stack of amorphous Si₁O₀.₈N₀.₈ and 3C-SiC(001), with two interfaces", "formula": "C60N40O40Si110", "method": "A stack is periodic, with two abrupt interfaces on 3C-SiC(001), and has no native oxide, interlayer, hydrogen or fixed charge. Both of the channel's faces end in Si. The insulator has just enough extra anions to take the electrons of the faces' cut bonds. The insulator was melted and quenched between the faces by the learned potential PET-MAD, with every mass set to 25 u, under restraints that keep the channel whole, its back bonds free of anions, the anions apart and the film unpolarised. Then r²SCAN relaxed it for up to about eight steps at one k-point, with the channel's inner planes held, and lined up the two sides by the potentials at their atoms. The insulator's edges are medians over 5 cells of the glass alone, which PET-MAD quenched and r²SCAN relaxed. They are from PBE0 with 1/ε∞ of exact exchange, in one snapshot of PET-MAD's zero-point and 300 K vibrations. The channel's edges are HSE06's at r²SCAN's lattice, with the valence edge raised as spin–orbit coupling raises r²SCAN's. The code is our DFT code, but for the channel's lattice and spin–orbit shift and the glass's ε∞, which are VASP's.", "check_against_measurements": {"summary": "This method failed its check, against internal photoemission from one group on 12 channels and photoemission from seven groups on silicon. Between channels, a change in the insulator's conduction edge over the channel's valence edge was 0.68 eV off (root mean square), where 0.5 was allowed and predicting no change gives 0.70. A change of insulator was 0.69 eV off for electrons, against 0.64, and 0.87 for holes, against 0.92. Without silica, both were about twice as far off as predicting no change. Against internal photoemission, the conduction edges of insulators other than silica lay 0.5 eV too low on silicon, on average, and 0.5 eV too high on germanium. Barriers for holes were 0.7 eV too high on average, and Al₂O₃'s and HfO₂'s on silicon 0.9 to 2.3 eV too high. Nine of the alloy channels weren't compared, SiGe among them. The channel's gap, which the barrier for electrons subtracts, is unchecked, as are the density, the permittivity and the bonds.", "properties": {}}, "caveats": ["The potential feels no long-range field, and it sets where the ions near the interface end up, and so the interface's dipole. Melting eight pairs again in r²SCAN moved their mean barriers by up to 0.7 eV, and the standard errors leave that out.", "A stack has a gap if r²SCAN gives it over 0.3 eV at its one k-point. The others are averaged in, and the mean is unsound if they are the majority.", "By our own rule, a cell is partly crystallised if its cations' strongest Bragg peak is over half a perfect crystal's. Glassy ones have 0.15 to 0.4 of it, and some lie between.", "The hybrid's gaps of these glasses can miss those of real films by about 2 eV either way. Silica's is 9.9 eV against a measured 8.9 (Afanas'ev and Stesmans, 2000)."], "against_photoemission": "This very pair wasn't compared. In the check's SiO₂ on 3C-SiC, the insulator's conduction edge over the channel's valence edge is within 0.1 eV of one group's measured value, and the barrier for holes is 1.09 eV above what follows from that group's gap of the insulator. Nitrogen moves the valence edge, and this design may miss by another amount.", "this_stack": {"electron_barrier_ev": 3.748, "hole_barrier_ev": 0.458, "r2scan_gap_at_one_k_point_ev": 1.255}, "mean_of_all_stacks": {"electron_barrier_ev": 3.466, "hole_barrier_ev": 0.74, "percent_with_a_gap": 80.0}, "partly_crystallised": false, "strongest_bragg_peak_of_the_cations": 0.209, "mean_atom_of_the_channel_faces": {"bonds_to_insulator_anions": 2.0, "bonds_to_insulator_cations": 0.05, "bonds_along_the_face": 0.0, "share_with_under_four_bonds": 0.0}, "largest_force_left_ev_angstrom": 0.02, "quench_ps": 13.8, "structure_from_learned_potential": {"lattice_angstrom": [[8.708, 4.354, 0.0], [-4.354, 8.708, 0.0], [0.0, 0.0, 31.056]], "sites_fractional": [["Si", 0.0306, 0.0054, 0.4244], ["Si", 0.3094, 0.112, 0.4214], ["Si", 0.2021, 0.4021, 0.4193], ["Si", 0.4998, 0.5025, 0.4238], ["Si", 0.3801, 0.8037, 0.4147], ["Si", 0.6696, 0.8796, 0.4258], ["Si", 0.6041, 0.2019, 0.4196], ["Si", 0.8949, 0.2967, 0.42], ["Si", 0.7974, 0.5974, 0.4211], ["Si", 0.0938, 0.7011, 0.419], ["C", 0.2525, 0.2551, 0.385], ["C", 0.3407, 0.9591, 0.3838], ["C", 0.4455, 0.6485, 0.3858], ["C", 0.5517, 0.3549, 0.3866], ["C", 0.6544, 0.0442, 0.389], ["C", 0.744, 0.7484, 0.3866], ["C", 0.8504, 0.4492, 0.3866], ["C", 0.9533, 0.1457, 0.3882], ["C", 0.0525, 0.8548, 0.3856], ["C", 0.1467, 0.5499, 0.3859], ["Si", 0.1013, 0.1999, 0.3508], ["Si", 0.1972, 0.9024, 0.349], ["Si", 0.2984, 0.5984, 0.3501], ["Si", 0.4026, 0.3028, 0.3504], ["Si", 0.5003, 0.0004, 0.351], ["Si", 0.5974, 0.6989, 0.3503], ["Si", 0.6998, 0.4008, 0.3505], ["Si", 0.802, 0.0957, 0.3521], ["Si", 0.897, 0.803, 0.3516], ["Si", 0.9983, 0.4995, 0.3502], ["C", 0.15, 0.05, 0.3154], ["C", 0.45, 0.15, 0.3154], ["C", 0.35, 0.45, 0.3154], ["C", 0.65, 0.55, 0.3154], ["C", 0.55, 0.85, 0.3154], ["C", 0.85, 0.95, 0.3154], ["C", 0.75, 0.25, 0.3154], ["C", 0.05, 0.35, 0.3154], ["C", 0.95, 0.65, 0.3154], ["C", 0.25, 0.75, 0.3154], ["Si", 0.0, 0.0, 0.2804], ["Si", 0.3, 0.1, 0.2804], ["Si", 0.2, 0.4, 0.2804], ["Si", 0.5, 0.5, 0.2804], ["Si", 0.4, 0.8, 0.2804], ["Si", 0.7, 0.9, 0.2804], ["Si", 0.6, 0.2, 0.2804], ["Si", 0.9, 0.3, 0.2804], ["Si", 0.8, 0.6, 0.2804], ["Si", 0.1, 0.7, 0.2804], ["C", 0.25, 0.25, 0.2454], ["C", 0.35, 0.95, 0.2454], ["C", 0.45, 0.65, 0.2454], ["C", 0.55, 0.35, 0.2454], ["C", 0.65, 0.05, 0.2454], ["C", 0.75, 0.75, 0.2454], ["C", 0.85, 0.45, 0.2454], ["C", 0.95, 0.15, 0.2454], ["C", 0.05, 0.85, 0.2454], ["C", 0.15, 0.55, 0.2454], ["Si", 0.1, 0.2, 0.2103], ["Si", 0.2, 0.9, 0.2103], ["Si", 0.3, 0.6, 0.2103], ["Si", 0.4, 0.3, 0.2103], ["Si", 0.5, 1.0, 0.2103], ["Si", 0.6, 0.7, 0.2103], ["Si", 0.7, 0.4, 0.2103], ["Si", 0.8, 0.1, 0.2103], ["Si", 0.9, 0.8, 0.2103], ["Si", 1.0, 0.5, 0.2103], ["C", 0.15, 0.05, 0.1752], ["C", 0.45, 0.15, 0.1752], ["C", 0.35, 0.45, 0.1752], ["C", 0.65, 0.55, 0.1752], ["C", 0.55, 0.85, 0.1752], ["C", 0.85, 0.95, 0.1752], ["C", 0.75, 0.25, 0.1752], ["C", 0.05, 0.35, 0.1752], ["C", 0.95, 0.65, 0.1752], ["C", 0.25, 0.75, 0.1752], ["Si", 0.0, 0.0, 0.1402], ["Si", 0.3, 0.1, 0.1402], ["Si", 0.2, 0.4, 0.1402], ["Si", 0.5, 0.5, 0.1402], ["Si", 0.4, 0.8, 0.1402], ["Si", 0.7, 0.9, 0.1402], ["Si", 0.6, 0.2, 0.1402], ["Si", 0.9, 0.3, 0.1402], ["Si", 0.8, 0.6, 0.1402], ["Si", 0.1, 0.7, 0.1402], ["C", 0.25, 0.25, 0.1052], ["C", 0.35, 0.95, 0.1052], ["C", 0.45, 0.65, 0.1052], ["C", 0.55, 0.35, 0.1052], ["C", 0.65, 0.05, 0.1052], ["C", 0.75, 0.75, 0.1052], ["C", 0.85, 0.45, 0.1052], ["C", 0.95, 0.15, 0.1052], ["C", 0.05, 0.85, 0.1052], ["C", 0.15, 0.55, 0.1052], ["Si", 0.1001, 0.1993, 0.0714], ["Si", 0.1955, 0.8963, 0.0694], ["Si", 0.2979, 0.6003, 0.0692], ["Si", 0.4056, 0.3013, 0.0694], ["Si", 0.5015, 0.0024, 0.0711], ["Si", 0.5984, 0.6983, 0.0702], ["Si", 0.6967, 0.3996, 0.0689], ["Si", 0.7999, 0.1006, 0.0721], ["Si", 0.9037, 0.7955, 0.0699], ["Si", 0.0014, 0.5002, 0.071], ["C", 0.1492, 0.0479, 0.0355], ["C", 0.4581, 0.1511, 0.0336], ["C", 0.3563, 0.4503, 0.0341], ["C", 0.6424, 0.551, 0.0309], ["C", 0.5489, 0.851, 0.0371], ["C", 0.8505, 0.949, 0.0382], ["C", 0.7538, 0.2475, 0.0358], ["C", 0.0542, 0.3521, 0.0379], ["C", 0.9507, 0.6421, 0.0319], ["C", 0.238, 0.7477, 0.0316], ["Si", 0.9878, 0.0241, 0.0035], ["Si", 0.3021, 0.0998, 0.0024], ["Si", 0.2088, 0.3817, 0.0034], ["Si", 0.4797, 0.5312, 0.9939], ["Si", 0.3913, 0.8178, 0.0035], ["Si", 0.7023, 0.8942, 0.0051], ["Si", 0.6185, 0.1776, 0.9985], ["Si", 0.9047, 0.3129, 0.003], ["Si", 0.799, 0.5873, 0.999], ["Si", 0.0989, 0.6557, 0.9903], ["O", 0.0333, 0.0632, 0.6528], ["Si", 0.8924, 0.792, 0.4825], ["Si", 0.2934, 0.6474, 0.8348], ["Si", 0.6429, 0.3055, 0.7842], ["Si", 0.561, 0.7329, 0.5916], ["O", 0.6366, 0.6643, 0.5486], ["O", 0.8853, 0.3611, 0.6969], ["N", 0.0238, 0.6851, 0.9409], ["O", 0.9451, 0.9386, 0.4643], ["N", 0.0932, 0.6676, 0.5911], ["O", 0.0505, 0.3413, 0.4472], ["Si", 0.8772, 0.1116, 0.6394], ["O", 0.677, 0.7916, 0.8248], ["O", 0.5419, 0.6932, 0.8935], ["Si", 0.8622, 0.4662, 0.7368], ["Si", 0.4086, 0.3604, 0.8193], ["Si", 0.1826, 0.4388, 0.7686], ["O", 0.4622, 0.3855, 0.5329], ["O", 0.9526, 0.2629, 0.8209], ["Si", 0.6497, 0.5793, 0.6711], ["O", 0.7892, 0.1294, 0.6827], ["N", 0.765, 0.0464, 0.8398], ["O", 0.9621, 0.8817, 0.8123], ["N", 0.3918, 0.4964, 0.8568], ["N", 0.4837, 0.551, 0.6877], ["Si", 0.2997, 0.7177, 0.4966], ["N", 0.1081, 0.1288, 0.7392], ["N", 0.7203, 0.8165, 0.4784], ["N", 0.8734, 0.7869, 0.8838], ["N", 0.6905, 0.1932, 0.5489], ["N", 0.4994, 0.4002, 0.771], ["Si", 0.2564, 0.6821, 0.5718], ["N", 0.545, 0.91, 0.5801], ["Si", 0.4351, 0.4232, 0.7219], ["N", 0.9518, 0.9504, 0.955], ["N", 0.8869, 0.2621, 0.6122], ["N", 0.9696, 0.5184, 0.8575], ["O", 0.97, 0.7695, 0.6727], ["O", 0.4595, 0.6816, 0.4899], ["O", 0.2457, 0.5765, 0.7905], ["Si", 0.8965, 0.1547, 0.8544], ["O", 0.9368, 0.7374, 0.5294], ["Si", 0.8151, 0.8731, 0.8381], ["Si", 0.9283, 0.4298, 0.8145], ["Si", 0.6428, 0.0664, 0.5881], ["N", 0.7745, 0.4194, 0.7838], ["O", 0.4112, 0.7558, 0.8228], ["N", 0.6519, 0.5546, 0.4539], ["N", 0.4001, 0.6583, 0.6036], ["Si", 0.0956, 0.2087, 0.4917], ["N", 0.8902, 0.4549, 0.5489], ["O", 0.4687, 0.4718, 0.9449], ["Si", 0.2225, 0.1363, 0.7795], ["Si", 0.7451, 0.3492, 0.9272], ["O", 0.1711, 0.5123, 0.974], ["O", 0.9473, 0.5304, 0.6388], ["O", 0.5547, 0.0127, 0.7009], ["Si", 0.4028, 0.2479, 0.642], ["N", 0.8362, 0.4407, 0.9686], ["O", 0.7632, 0.7537, 0.9729], ["O", 0.2041, 0.0119, 0.8146], ["O", 0.2579, 0.2421, 0.9771], ["Si", 0.9752, 0.5948, 0.5549], ["Si", 0.0133, 0.6624, 0.8806], ["Si", 0.9551, 0.104, 0.9268], ["Si", 0.5961, 0.0877, 0.8482], ["O", 0.4581, 0.1582, 0.4438], ["N", 0.9451, 0.6608, 0.4479], ["N", 0.2919, 0.8297, 0.5398], ["N", 0.7748, 0.6083, 0.7115], ["O", 0.3774, 0.101, 0.7586], ["N", 0.4104, 0.109, 0.53], ["O", 0.6658, 0.4497, 0.8937], ["Si", 0.7118, 0.0457, 0.7202], ["O", 0.2157, 0.3037, 0.5111], ["N", 0.2388, 0.758, 0.4476], ["N", 0.013, 0.4714, 0.7657], ["N", 0.2465, 0.3018, 0.8018], ["N", 0.2087, 0.628, 0.6704], ["O", 0.5087, 0.8687, 0.4405], ["Si", 0.098, 0.9205, 0.8427], ["O", 0.7499, 0.2501, 0.4448], ["N", 0.1585, 0.7504, 0.859], ["N", 0.8433, 0.2234, 0.9034], ["N", 0.7865, 0.8987, 0.7315], ["Si", 0.6232, 0.6762, 0.4956], ["N", 0.2426, 0.5774, 0.5252], ["Si", 0.8425, 0.7693, 0.7055], ["O", 0.3465, 0.9577, 0.9767], ["Si", 0.3217, 0.4279, 0.507], ["O", 0.3363, 0.3955, 0.6323], ["N", 0.5536, 0.249, 0.8318], ["O", 0.6239, 0.2702, 0.9556], ["Si", 0.3484, 0.5638, 0.6496], ["N", 0.1645, 0.0865, 0.454], ["Si", 0.8633, 0.2792, 0.5539], ["Si", 0.8566, 0.3959, 0.6457], ["O", 0.7818, 0.0063, 0.6111], ["N", 0.5039, 0.9693, 0.8696], ["O", 0.6954, 0.4432, 0.6444], ["Si", 0.5345, 0.8081, 0.8538], ["O", 0.2688, 0.4125, 0.724], ["N", 0.965, 0.1833, 0.5222], ["O", 0.6786, 0.1645, 0.7572], ["O", 0.6588, 0.0265, 0.9769], ["Si", 0.1412, 0.1075, 0.6891], ["Si", 0.5148, 0.5282, 0.8965], ["Si", 0.4082, 0.9564, 0.5487], ["O", 0.6498, 0.7073, 0.6361], ["Si", 0.5154, 0.2339, 0.5493], ["O", 0.4807, 0.2744, 0.694], ["Si", 0.0629, 0.6495, 0.6461], ["Si", 0.4277, 0.1109, 0.7101], ["N", 0.304, 0.1197, 0.6695], ["Si", 0.8975, 0.8011, 0.9362], ["N", 0.9728, 0.1798, 0.9765], ["N", 0.3461, 0.4481, 0.4515], ["O", 0.4447, 0.6877, 0.9771], ["N", 0.5161, 0.1885, 0.6066], ["N", 0.0249, 0.0525, 0.8776]]}, "structure_after_r2scan": {"lattice_angstrom": [[8.708, 4.354, 0.0], [-4.354, 8.708, 0.0], [0.0, 0.0, 31.056]], "sites_fractional": [["Si", 0.0303, 0.0051, 0.4239], ["Si", 0.3091, 0.1114, 0.421], ["Si", 0.2036, 0.4023, 0.419], ["Si", 0.5005, 0.5025, 0.4237], ["Si", 0.3817, 0.8037, 0.415], ["Si", 0.6723, 0.8793, 0.4253], ["Si", 0.6046, 0.2016, 0.419], ["Si", 0.8958, 0.2965, 0.42], ["Si", 0.7983, 0.5975, 0.4211], ["Si", 0.0954, 0.7015, 0.419], ["C", 0.253, 0.2551, 0.3847], ["C", 0.3408, 0.9583, 0.3836], ["C", 0.4464, 0.6487, 0.3857], ["C", 0.5521, 0.3547, 0.3862], ["C", 0.6555, 0.0442, 0.3885], ["C", 0.7451, 0.7482, 0.3862], ["C", 0.8514, 0.4489, 0.3864], ["C", 0.9535, 0.1458, 0.3879], ["C", 0.0531, 0.8546, 0.3852], ["C", 0.1475, 0.55, 0.3857], ["Si", 0.1017, 0.2001, 0.3509], ["Si", 0.1975, 0.9023, 0.3491], ["Si", 0.2991, 0.5986, 0.3503], ["Si", 0.4028, 0.3028, 0.3505], ["Si", 0.5003, 0.9999, 0.3512], ["Si", 0.5977, 0.6992, 0.3505], ["Si", 0.7004, 0.401, 0.3508], ["Si", 0.8024, 0.0962, 0.3521], ["Si", 0.8976, 0.8027, 0.3516], ["Si", 0.9991, 0.4997, 0.3505], ["C", 0.15, 0.05, 0.3154], ["C", 0.45, 0.15, 0.3154], ["C", 0.35, 0.45, 0.3154], ["C", 0.65, 0.55, 0.3154], ["C", 0.55, 0.85, 0.3154], ["C", 0.85, 0.95, 0.3154], ["C", 0.75, 0.25, 0.3154], ["C", 0.05, 0.35, 0.3154], ["C", 0.95, 0.65, 0.3154], ["C", 0.25, 0.75, 0.3154], ["Si", 0.0, 0.0, 0.2804], ["Si", 0.3, 0.1, 0.2804], ["Si", 0.2, 0.4, 0.2804], ["Si", 0.5, 0.5, 0.2804], ["Si", 0.4, 0.8, 0.2804], ["Si", 0.7, 0.9, 0.2804], ["Si", 0.6, 0.2, 0.2804], ["Si", 0.9, 0.3, 0.2804], ["Si", 0.8, 0.6, 0.2804], ["Si", 0.1, 0.7, 0.2804], ["C", 0.25, 0.25, 0.2454], ["C", 0.35, 0.95, 0.2454], ["C", 0.45, 0.65, 0.2454], ["C", 0.55, 0.35, 0.2454], ["C", 0.65, 0.05, 0.2454], ["C", 0.75, 0.75, 0.2454], ["C", 0.85, 0.45, 0.2454], ["C", 0.95, 0.15, 0.2454], ["C", 0.05, 0.85, 0.2454], ["C", 0.15, 0.55, 0.2454], ["Si", 0.1, 0.2, 0.2103], ["Si", 0.2, 0.9, 0.2103], ["Si", 0.3, 0.6, 0.2103], ["Si", 0.4, 0.3, 0.2103], ["Si", 0.5, 1.0, 0.2103], ["Si", 0.6, 0.7, 0.2103], ["Si", 0.7, 0.4, 0.2103], ["Si", 0.8, 0.1, 0.2103], ["Si", 0.9, 0.8, 0.2103], ["Si", 1.0, 0.5, 0.2103], ["C", 0.15, 0.05, 0.1752], ["C", 0.45, 0.15, 0.1752], ["C", 0.35, 0.45, 0.1752], ["C", 0.65, 0.55, 0.1752], ["C", 0.55, 0.85, 0.1752], ["C", 0.85, 0.95, 0.1752], ["C", 0.75, 0.25, 0.1752], ["C", 0.05, 0.35, 0.1752], ["C", 0.95, 0.65, 0.1752], ["C", 0.25, 0.75, 0.1752], ["Si", 0.0, 0.0, 0.1402], ["Si", 0.3, 0.1, 0.1402], ["Si", 0.2, 0.4, 0.1402], ["Si", 0.5, 0.5, 0.1402], ["Si", 0.4, 0.8, 0.1402], ["Si", 0.7, 0.9, 0.1402], ["Si", 0.6, 0.2, 0.1402], ["Si", 0.9, 0.3, 0.1402], ["Si", 0.8, 0.6, 0.1402], ["Si", 0.1, 0.7, 0.1402], ["C", 0.25, 0.25, 0.1052], ["C", 0.35, 0.95, 0.1052], ["C", 0.45, 0.65, 0.1052], ["C", 0.55, 0.35, 0.1052], ["C", 0.65, 0.05, 0.1052], ["C", 0.75, 0.75, 0.1052], ["C", 0.85, 0.45, 0.1052], ["C", 0.95, 0.15, 0.1052], ["C", 0.05, 0.85, 0.1052], ["C", 0.15, 0.55, 0.1052], ["Si", 0.0997, 0.1991, 0.071], ["Si", 0.1959, 0.896, 0.0692], ["Si", 0.2982, 0.6001, 0.0687], ["Si", 0.4057, 0.301, 0.0691], ["Si", 0.5019, 0.002, 0.0707], ["Si", 0.5984, 0.6979, 0.0699], ["Si", 0.697, 0.3991, 0.0686], ["Si", 0.7999, 0.1003, 0.0718], ["Si", 0.9037, 0.7953, 0.0697], ["Si", 0.0017, 0.4998, 0.0707], ["C", 0.1493, 0.0476, 0.0353], ["C", 0.4581, 0.1508, 0.0334], ["C", 0.3565, 0.4496, 0.034], ["C", 0.6428, 0.5507, 0.0306], ["C", 0.5491, 0.8504, 0.0368], ["C", 0.8505, 0.9486, 0.038], ["C", 0.7537, 0.247, 0.0356], ["C", 0.0543, 0.3518, 0.0375], ["C", 0.9506, 0.6417, 0.0319], ["C", 0.2385, 0.7478, 0.0316], ["Si", 0.9883, 0.0218, 0.003], ["Si", 0.3023, 0.0993, 0.0021], ["Si", 0.2091, 0.3818, 0.003], ["Si", 0.4804, 0.53, 0.9937], ["Si", 0.3917, 0.8167, 0.003], ["Si", 0.7022, 0.8945, 0.0048], ["Si", 0.6185, 0.1778, 0.9981], ["Si", 0.9052, 0.3112, 0.0026], ["Si", 0.7997, 0.5864, 0.9985], ["Si", 0.0989, 0.6558, 0.9902], ["O", 0.0379, 0.0606, 0.6514], ["Si", 0.8936, 0.7918, 0.4825], ["Si", 0.2952, 0.6447, 0.8349], ["Si", 0.6462, 0.3019, 0.7841], ["Si", 0.5636, 0.7337, 0.5915], ["O", 0.6379, 0.6649, 0.5481], ["O", 0.876, 0.3534, 0.6977], ["N", 0.0233, 0.6828, 0.9409], ["O", 0.9445, 0.9382, 0.4635], ["N", 0.0954, 0.6643, 0.5913], ["O", 0.0517, 0.3417, 0.4464], ["Si", 0.8808, 0.1075, 0.6383], ["O", 0.6783, 0.7895, 0.8244], ["O", 0.5443, 0.69, 0.8933], ["Si", 0.8634, 0.4622, 0.7369], ["Si", 0.4113, 0.3571, 0.8187], ["Si", 0.1863, 0.4367, 0.7682], ["O", 0.4639, 0.3847, 0.5323], ["O", 0.9568, 0.2597, 0.8206], ["Si", 0.6557, 0.5787, 0.67], ["O", 0.7919, 0.1206, 0.6813], ["N", 0.7668, 0.0439, 0.8395], ["O", 0.964, 0.8786, 0.8125], ["N", 0.394, 0.4933, 0.8564], ["N", 0.4911, 0.5465, 0.6868], ["Si", 0.3016, 0.7182, 0.4968], ["N", 0.1117, 0.123, 0.7383], ["N", 0.722, 0.8142, 0.4773], ["N", 0.8745, 0.7829, 0.8834], ["N", 0.6923, 0.1938, 0.5484], ["N", 0.503, 0.3964, 0.7707], ["Si", 0.2587, 0.6807, 0.5721], ["N", 0.5467, 0.9102, 0.5797], ["Si", 0.4394, 0.4216, 0.7216], ["N", 0.9527, 0.9484, 0.9543], ["N", 0.8896, 0.2591, 0.6117], ["N", 0.9743, 0.5148, 0.8572], ["O", 0.9726, 0.7644, 0.6721], ["O", 0.4612, 0.6854, 0.4882], ["O", 0.2477, 0.5746, 0.7905], ["Si", 0.8984, 0.1524, 0.8539], ["O", 0.9395, 0.7364, 0.529], ["Si", 0.8165, 0.8706, 0.8378], ["Si", 0.9325, 0.4266, 0.814], ["Si", 0.6461, 0.0658, 0.5877], ["N", 0.7775, 0.4168, 0.7842], ["O", 0.413, 0.7532, 0.8229], ["N", 0.6523, 0.5544, 0.4534], ["N", 0.4043, 0.6565, 0.6028], ["Si", 0.0966, 0.2089, 0.4911], ["N", 0.8909, 0.4551, 0.5479], ["O", 0.4708, 0.4704, 0.9447], ["Si", 0.2251, 0.1327, 0.7789], ["Si", 0.7467, 0.3478, 0.9266], ["O", 0.1719, 0.5127, 0.974], ["O", 0.9679, 0.5156, 0.6417], ["O", 0.5589, 0.0101, 0.7005], ["Si", 0.4064, 0.2471, 0.6423], ["N", 0.8368, 0.4396, 0.9683], ["O", 0.7635, 0.7535, 0.9727], ["O", 0.2058, 0.009, 0.8143], ["O", 0.2575, 0.2416, 0.977], ["Si", 0.9758, 0.5944, 0.5555], ["Si", 0.0151, 0.6594, 0.8804], ["Si", 0.9561, 0.1023, 0.9263], ["Si", 0.5978, 0.0842, 0.8484], ["O", 0.4584, 0.1576, 0.4424], ["N", 0.9463, 0.6619, 0.4473], ["N", 0.2937, 0.8293, 0.54], ["N", 0.7796, 0.6052, 0.7107], ["O", 0.3808, 0.0971, 0.7585], ["N", 0.4138, 0.1088, 0.5294], ["O", 0.6673, 0.4473, 0.893], ["Si", 0.7157, 0.0421, 0.7201], ["O", 0.2175, 0.3027, 0.5101], ["N", 0.2402, 0.7577, 0.4475], ["N", 0.0162, 0.4677, 0.7648], ["N", 0.2498, 0.2989, 0.8009], ["N", 0.2188, 0.6333, 0.6703], ["O", 0.5117, 0.8707, 0.4392], ["Si", 0.1002, 0.9181, 0.8426], ["O", 0.7498, 0.2504, 0.4437], ["N", 0.1597, 0.748, 0.8588], ["N", 0.8454, 0.222, 0.9028], ["N", 0.7913, 0.8956, 0.7321], ["Si", 0.6241, 0.6758, 0.4954], ["N", 0.2471, 0.5771, 0.525], ["Si", 0.8481, 0.7667, 0.7062], ["O", 0.3469, 0.9571, 0.9766], ["Si", 0.3235, 0.4274, 0.5067], ["O", 0.3389, 0.3945, 0.6322], ["N", 0.5554, 0.2445, 0.8313], ["O", 0.6254, 0.2686, 0.9549], ["Si", 0.3551, 0.5631, 0.6494], ["N", 0.1643, 0.0861, 0.4532], ["Si", 0.8631, 0.2788, 0.5537], ["Si", 0.8619, 0.3918, 0.6462], ["O", 0.7871, 0.0041, 0.6089], ["N", 0.5071, 0.9658, 0.8703], ["O", 0.705, 0.4485, 0.6412], ["Si", 0.5364, 0.8054, 0.8538], ["O", 0.2731, 0.4133, 0.7235], ["N", 0.9634, 0.1853, 0.5204], ["O", 0.6831, 0.1634, 0.7563], ["O", 0.659, 0.0264, 0.9767], ["Si", 0.1454, 0.1008, 0.6884], ["Si", 0.5164, 0.5255, 0.8961], ["Si", 0.4088, 0.9573, 0.5489], ["O", 0.6534, 0.7087, 0.6357], ["Si", 0.5178, 0.2336, 0.5494], ["O", 0.4849, 0.2716, 0.6939], ["Si", 0.0708, 0.6457, 0.6471], ["Si", 0.4314, 0.1071, 0.7101], ["N", 0.3086, 0.1174, 0.6691], ["Si", 0.8979, 0.7992, 0.9357], ["N", 0.9721, 0.1776, 0.976], ["N", 0.347, 0.4482, 0.4511], ["O", 0.444, 0.6861, 0.9768], ["N", 0.519, 0.1892, 0.6063], ["N", 0.026, 0.0506, 0.8774]]}, "definitions": "The barrier for holes is the channel's valence edge less the insulator's, and that for electrons is the insulator's conduction edge less the channel's. By our own rule, the glass's valence edge passes over one filled level for every 20 anions, which in oxides usually puts it 0.2 to 0.7 eV under the highest, and with nitrogen can put it further. Its conduction edge passes over up to as many empty levels that are spread over fewer than ten atoms.", "run_times": ["r²SCAN and HSE06 on the channel's crystal in our DFT code (8 atoms): 9 s on 16 vCPUs (AMD EPYC).", "melt, quench and vibrations of the glass with PET-MAD, 6 runs (125 atoms): 1,807 to 3,124 s each on 4 vCPUs (AMD EPYC).", "r²SCAN relaxation of the glass in our DFT code, 5 runs (125 atoms): 89 to 434 s each on 16 vCPUs (AMD EPYC).", "levels of the glass in our DFT code, once with HSE06 and twice with dielectric-dependent PBE0, 5 runs (125 atoms): 281 to 481 s each on 16 vCPUs (AMD EPYC, Intel Xeon).", "r²SCAN relaxation of the glass in our DFT code, with no result: 279 s on 16 vCPUs (AMD EPYC).", "melt and quench of the insulator on the channel with PET-MAD, 10 runs (250 atoms): 589 to 2,887 s each on 16 vCPUs (AMD EPYC, Intel Xeon).", "r²SCAN relaxation of the stack in our DFT code, 10 runs (250 atoms): 67 to 218 s each on 16 vCPUs (AMD EPYC, Intel Xeon)."]}